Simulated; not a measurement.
{"formula": "Mn3Sn2V(PO4)6", "space_group": "R3", "property": "Mössbauer parameters", "of": {"nucleus": "119Sn"}, "method": {"name": "r²SCAN", "program": "dft", "known_error": "In our tests its isomer shifts missed 27 measured ones by 0.12 mm/s on average, and its splittings were typically a quarter off, and too large for tin(II)."}, "notes": ["The parameters are for atoms at rest. Velocities are for the γ ray of 23.87 keV. They are calculated without the U, on the structure and in the magnetic order that r²SCAN+U gave. The splitting has the sign of eQVzz, for the excited level's tabulated quadrupole moment Q of −132 mb (Stone, IAEA, INDC(NDS)-0833, 2021). A site's number counts its element's sites in the structure's order.", "The hyperfine field rests on the calculated magnetic order, leaves out its orbital and dipolar parts, and isn't given as a value. At Sb in Pd₂MnSb it was 15% too large (Phys. Rev. C 13, OSTI 7362589).", "The isomer shift is against CaSnO₃ or SnO₂, from the density at the nucleus by a straight line that is fitted to the measured shifts of 27 sites. How well it ranks similar crystals hasn't been tested.", "Spin–orbit coupling is left out, which can move the gradients at and beside Sn. In our tests it moved some heavy elements' by next to nothing, and Bi's in Bi₂Se₃ by over half.", "The gradients are those of the magnetic state, whose order, uneven filling of the orbitals or slight distortion can give a site a gradient or an asymmetry that the structure's symmetry forbids.", "The remaining notes are on the crystal's structure and ground state.", "In our tests on oxides, the gap in r²SCAN with a U missed measured ones by 0.5 eV on average, and was about as often too wide as too narrow.", "r²SCAN+U can choose the wrong magnetic order, or give one to a crystal that really has none."], "caution": "The crystal's structure or ground state is in some doubt; see the notes after the results.", "structure": {"cell": {"a": 8.516, "c": 21.74}, "sites": [["Mn", "3a", 0, 0, 0], ["Mn", "3a", 0, 0, 0.1999], ["Mn", "3a", 0, 0, 0.5042], ["Sn", "3a", 0, 0, 0.3509], ["Sn", "3a", 0, 0, 0.85], ["V", "3a", 0, 0, 0.7037], ["P", "9b", 0.0028, 0.7084, 0.0965], ["P", "9b", 0.0337, 0.3686, 0.274], ["O", "9b", 0.0177, 0.2306, 0.5455], ["O", "9b", 0.0254, 0.1877, 0.9445], ["O", "9b", 0.0239, 0.1957, 0.6607], ["O", "9b", 0.0509, 0.1962, 0.2844], ["O", "9b", 0.1131, 0.6665, 0.8258], ["O", "9b", 0.1734, 0.7043, 0.711], ["O", "9b", 0.1621, 0.6831, 0.4277], ["O", "9b", 0.1897, 0.7216, 0.0831]], "relaxed_in": "r²SCAN+U (U = 1.7 eV on Mn and 1 eV on V)", "starting_structure": "a calculated one from the Alexandria database"}, "values": {"sites": {"Sn1": {"isomer_shift_mm_per_s": -0.04, "quadrupole_splitting_mm_per_s": 0.49, "Vzz_1e21_V_per_m2": -5.93, "asymmetry": 0, "Vzz_axis": "along c", "contact_hyperfine_field_T": null}, "Sn2": {"isomer_shift_mm_per_s": 4.56, "quadrupole_splitting_mm_per_s": 0.82, "Vzz_1e21_V_per_m2": -9.85, "asymmetry": 0, "Vzz_axis": "along c", "contact_hyperfine_field_T": null}}, "mean_isomer_shift_mm_per_s": 2.26}, "ground_state": {"method": "r²SCAN+U", "program": "dft", "energy_above_hull_meV_per_atom": 114, "magnetic_order": "ferromagnetic", "kind_of_order_is_decided_in_this_method": false}, "notes_on_the_results": {"notes": ["At Sn1 the calculation gives a contact hyperfine field of +9.1 T, counted as positive along the crystal's net spin moment.", "At Sn2 the calculation gives a contact hyperfine field of +5.8 T, counted as positive along the crystal's net spin moment.", "By Löwdin's projections, Sn1's valence shell holds 0.81 s and 1.37 p electrons, of which the p orbital along the axis of Vzz holds 0.49 electrons, and the two across it 0.44 each on average; Sn2's valence shell holds 1.95 s and 0.92 p electrons, of which the p orbital along the axis of Vzz holds 0.39 electrons, and the two across it 0.27 each on average. These counts move charge from anions to cations, so they compare only between sites with like neighbours, and to about 0.03 electron. In our tests an imbalance of under 0.2 electron followed the gradient poorly. In a few test crystals an s electron was worth about +3.6 mm/s of shift, and a p electron −0.4.", "The remaining notes are on the crystal's structure and ground state.", "The magnetic order is undecided, since the lowest states are too close to rank with confidence.", "The gap depends on the order: in r²SCAN+U and on the same k-points, another state, with opposed spins and no net moment, has a gap that is 0.09 eV wider.", "The electrons with a U may settle in several states, and this is the lowest that a search found in this cell."]}, "run_times": {"this_property": ["r²SCAN single point, 3 runs (36 atoms, spin-polarised): from 37 s (3×3×3 k-mesh) to 89 s (98 k-points) on 16 vCPUs, summing to 3.2 min.", "r²SCAN single point with electric field gradients (36 atoms, 98 k-points, spin-polarised): 1.7 min on 16 vCPUs (Intel Xeon).", "Together these used 79 vCPU-minutes."]}}